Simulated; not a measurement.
{"formula": "SrPt3Al2", "space_group": "P6/mmm", "property": "surface energy and work function", "of": {"face": "(0 0 0 1)", "terminations": ["SrAl2, with 3 Pt at 1.95 Å beneath it as cut", "3 Pt, with SrAl2 at 1.95 Å beneath it as cut"]}, "method": {"name": "r²SCAN on a slab", "program": "dft", "known_error": "In our r²SCAN tests, work functions were 0.2 eV too low on average and up to 0.7 (37 faces of 16 crystals), and five elements' mean surface energies within 21% of measurement; compounds' are untested."}, "notes": ["The surface stress is rough: in our test on one face of a metal, it went from 0.8 to 1.9 N/m with the mesh and the thickness.", "The cut breaks 21.4 Pt–Al (2.55 Å), 21.4 Sr–Pt (3.45 Å) and 3.6 Sr–Sr (3.90 Å) bonds per nm², for the two new faces together.", "The slab's two sides differ, so its energy and stress are their means, and any pair of numbers is in the order of the terminations.", "The slab is bare and stoichiometric. A learned potential (PET-OMat) chose its cut and starting positions, from which r²SCAN relaxed it, with its middle held. A reconstruction may have been missed, and no other thickness was tried.", "The values leave out spin–orbit coupling."], "structure": {"cell": {"a": 5.69, "c": 3.902}, "sites": [["Sr", "1a", 0, 0, 0], ["Pt", "3g", 0.5, 0, 0.5], ["Al", "2c", "1/3", "2/3", 0]], "relaxed_in": "r²SCAN", "starting_structure": "a measured one from the Crystallography Open Database", "slab": {"atoms": 24, "thickness_A": 15.6, "surface_cell": {"a": 5.69, "b": 5.69, "gamma": 120.0}}}, "values": {"mean_surface_energy_J_per_m2": 1.72, "work_function_eV": [3.87, 4.87], "mean_tensile_surface_stress_averaged_over_directions_N_per_m": 1.4, "outer_atoms_move_out_from_slab_middle_A": [{"Sr": -0.14, "Al": 0.0}, {"Pt": -0.14}]}, "ground_state": {"method": "r²SCAN", "program": "dft", "energy_above_hull_meV_per_atom": 0, "magnetic_order": "none"}, "notes_on_the_results": {"notes": ["Another cut of this face gives 1.7 J/m²."]}, "run_times": {"this_property": ["The learned potential PET-OMat, first guess at the structure, which DFT may not use (6 atoms): 11 s on 4 vCPUs (AMD EPYC).", "The learned potential PET-OMat, screening and relaxations of candidate slabs, 4 runs (at most 112 atoms): from 25 s (1 face) to 2.1 min (11 faces) on 16 vCPUs, summing to 3.5 min.", "r²SCAN relaxation in a fixed cell, 6 runs (cell with vacuum): from 21 s (18 atoms, 70 k-points, 5 steps) to 1.7 min (60 atoms, 18 k-points, 5 steps) on 16 vCPUs (AMD EPYC), summing to 6.2 min.", "r²SCAN single point, 9 runs: from 20 s (12 atoms, 896 k-points) to 2.6 min (48 atoms, 60 k-points, cell with vacuum) on 16 vCPUs (AMD EPYC), summing to 11 min.", "r²SCAN single point, 3 runs (6 atoms): from 13 s (1,700 k-points) to 45 s (1,960 k-points) on 4 vCPUs (AMD EPYC), summing to 97 s.", "Together these used 5.6 vCPU-hours.", "These runs were for 6 cuts of its faces together."]}}